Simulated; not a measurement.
{"formula": "Na2MnU2(C2O4)6·4H2O", "space_group": "P-1", "property": "orbital make-up of the electronic states", "method": {"name": "r²SCAN+U (U = 1.7 eV on Mn and 1 eV on uranium), with Löwdin's projections of the states", "program": "dft", "known_error": "We haven't tested it with a U on an f shell, and without a U another choice of orbitals often changes a share by 10 to 60% of itself, and typically moves a centre by 0.1 eV, or by 0.3 for an early metal's d and 0.7 for a metal's p."}, "notes": ["The DFT code projects the states on free atoms' orbitals, made orthogonal by Löwdin's method, and our own script averages over energy, so counts and shares are approximate.", "A shell's centre is the mean energy of the middle 80% of its filled states, over all its element's atoms, and its marks are the means around their 10% and 90% points. Its count includes its share of the bonds, so a formally empty shell has one too.", "Energies are from the valence-band top, and states are counted down to −12 eV. A shell may have gaps between its marks, so its centre is a mean and needn't be a level. Weight in a distant band can pull a mark far out, and the centre too.", "The U lowers the filled states of the shell that it acts on and raises the empty ones, so these figures depend on its size.", "In reality the 5f states of U are much changed by spin–orbit coupling and by correlation, which are left out, so their figures are only a rough guide.", "The shares of the highest filled and the lowest empty state are means over any states that are degenerate with them. Those within 0.3 eV can differ, since a flatter band nearby can outweigh that state.", "The rest of the states lies in shells that aren't named, such as most elements' outer s, or in no orbital, as between the atoms. Most metals' empty p shells aren't projected on, so their neighbours' counts and shares take in part of that weight.", "The d shell of U is wide enough to take in part of the neighbours' states, so its weight in the filled states can be too high.", "The remaining notes are on the crystal's structure and ground state.", "The ground state's moments on uranium are the spins alone, without the orbital moments that spin–orbit coupling brings. The real moments on uranium, and their order, may be quite different, or they may vanish.", "In our tests on oxides, the gap in r²SCAN with a U missed measured ones by 0.5 eV on average, and was about as often too wide as too narrow.", "r²SCAN+U can choose the wrong magnetic order, or give one to a crystal that really has none."], "caution": "Some of these results are doubtful; see the notes after them.", "values": {"filled_shells": {"Mn 3d": {"electrons_per_atom": 5.1, "centre_eV": -2.09, "lower_mark_eV": -4.8, "upper_mark_eV": -0.3}, "U 6d": {"electrons_per_atom": 1.4, "centre_eV": -5.89, "lower_mark_eV": -8.8, "upper_mark_eV": -2.4}, "U 5f": {"electrons_per_atom": 2.6, "centre_eV": -0.89, "lower_mark_eV": -4.4, "upper_mark_eV": -0.2}, "H 1s": {"electrons_per_atom": 0.4, "centre_eV": -8.17, "lower_mark_eV": -9.0, "upper_mark_eV": -5.1}, "C 2p": {"electrons_per_atom": 1.9, "centre_eV": -7.48, "lower_mark_eV": -11.8, "upper_mark_eV": -3.8}, "O 2p": {"electrons_per_atom": 4.7, "centre_eV": -4.51, "lower_mark_eV": -8.3, "upper_mark_eV": -1.9}}, "shares_within_0.3_eV_of_the_valence_band_top_percent": {"U 5f": 52, "O 2p": 23, "Mn 3d": 20, "C 2p": 2, "U 6d": 1, "the rest": 3}, "shares_within_0.3_eV_of_the_conduction_band_bottom_percent": {"U 5f": 92, "O 2p": 4, "C 2p": 2, "U 6d": 1, "the rest": 1}, "shares_of_the_highest_filled_state_percent": {"Mn 3d": 43, "O 2p": 41, "U 5f": 8, "C 2p": 3, "the rest": 5}, "shares_of_the_lowest_empty_state_percent": {"U 5f": 93, "O 2p": 3, "U 6d": 1, "C 2p": 1, "the rest": 1}, "other_spins_edge_below_the_valence_band_top_eV": 1.35, "other_spins_edge_above_the_conduction_band_bottom_eV": 0.82, "top_and_bottom_have_opposite_spins": false}, "structure": {"cell": {"a": 6.466, "b": 7.861, "c": 12.796, "alpha": 75.73, "beta": 85.05, "gamma": 68.97}, "sites": [["Na", "2i", 0.2492, 0.8357, 0.2874], ["Mn", "1a", 0, 0, 0], ["U", "2i", 0.265, 0.3375, 0.3033], ["H", "2i", 0.1701, 0.2038, 0.8168], ["H", "2i", 0.2517, -0.0062, 0.8066], ["H", "2i", 0.3357, 0.0509, 0.1007], ["H", "2i", 0.4328, 0.8481, 0.0772], ["C", "2i", 0.0267, 0.5901, 0.4787], ["C", "2i", 0.1895, 0.7516, 0.7256], ["C", "2i", 0.202, 0.5845, 0.057], ["C", "2i", 0.2814, 0.5457, 0.72], ["C", "2i", 0.3081, 0.3822, 0.0418], ["C", "2i", 0.4729, 0.9317, 0.4744], ["O", "2i", 0.0167, 0.171, 0.2723], ["O", "2i", 0.0412, 0.2873, 0.4682], ["O", "2i", 0.1368, 0.5987, 0.3928], ["O", "2i", 0.1395, 0.7175, 0.9773], ["O", "2i", 0.1432, 0.466, 0.7253], ["O", "2i", 0.1947, 0.0761, 0.8567], ["O", "2i", 0.1871, 0.5971, 0.1544], ["O", "2i", 0.299, 0.9405, 0.0999], ["O", "2i", 0.3329, 0.2582, 0.131], ["O", "2i", 0.3299, 0.827, 0.7283], ["O", "2i", 0.36, 0.3528, 0.9517], ["O", "2i", 0.3855, -0.001, 0.3819], ["O", "2i", 0.4822, 0.2329, 0.4728], ["O", "2i", 0.4872, 0.4745, 0.7109]], "relaxed_in": "r²SCAN+U (U = 1.7 eV on Mn and 1 eV on uranium)", "starting_structure": "a measured one from the Crystallography Open Database"}, "ground_state": {"method": "r²SCAN+U", "program": "dft", "energy_above_hull_meV_per_atom": 46, "magnetic_order": "ferromagnetic", "kind_of_order_is_decided_in_this_method": false}, "notes_on_the_results": {"notes": ["What a shell has below the lowest energy that is counted, as in the 2s bands of N, O and F, is left out, so its count can be short. That limit may run through a band here, so the marks and centres of C 2p may depend on it.", "The remaining notes are on the crystal's structure and ground state.", "The magnetic order is undecided, since the lowest states are too close to rank with confidence.", "The electrons with a U may settle in several states, and this is the lowest that a search found in this cell."]}, "run_times": {"this_property": ["r²SCAN+U single point with density of states (53 atoms, 48 k-points, 360-point k-mesh for the density of states, spin-polarised): 7.9 min on 16 vCPUs (AMD EPYC)."]}}